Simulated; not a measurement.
{"formula": "SnMoO4", "space_group": "I4_1md", "property": "quasiparticle band gap", "method": {"name": "G₀W₀ from r²SCAN+U, without phonons or spin–orbit coupling", "program": "VASP 6.6.1", "known_error": "We have no test of this start against measurement, and in our tests on 16 magnetic insulators of 3d metals, G₀W₀ from r²SCAN missed the measured gap, mostly an optical one, by 0.35 eV on average and by 1.1 at worst, and was usually too narrow, but in one more, which r²SCAN leaves nearly without a gap, it was 2.3 eV too narrow."}, "notes": ["The remaining notes are on the crystal's structure and ground state.", "Without a U, r²SCAN can turn an insulating oxide or halide with moments into a metal.", "r²SCAN can give a metal moments that are too large, or that the real one lacks, and can choose the wrong order."], "values": {"band_gap_eV": null}, "structure": {"cell": {"a": 6.639, "c": 6.411}, "sites": [["Sn", "4a", 0, 0, 0], ["Mo", "4a", 0, 0, 0.5002], ["O", "8b", 0, 0.1931, 0.2509], ["O", "8b", 0, 0.1977, 0.7454]], "relaxed_in": "r²SCAN", "starting_structure": "a calculated one, made by putting other elements into a structure from the Materials Project or the Crystallography Open Database and relaxing it with the learned potential PET-OMat"}, "ground_state": {"method": "r²SCAN", "program": "our DFT code", "energy_above_hull_meV_per_atom": 72, "band_gap_eV": 0.0, "band_gap_with_spin_orbit_eV": 0.0, "magnetic_order": "ferromagnetic"}, "notes_on_the_results": {"notes": ["G₀W₀ gives no result, since VASP's run in r²SCAN+U ended with no gap, and so would screen the crystal as a metal."]}, "run_times": {"this_property": ["VASP, ground state for G₀W₀, unfinished (12 atoms, 2 k-points): 3.2 min on 16 vCPUs (AMD EPYC)."]}}